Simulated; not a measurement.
{"formula": "NiTaO4", "space_group": "P2/c", "property": "effective masses", "method": {"name": "r²SCAN+U without spin–orbit coupling or phonons, as the bare bands' conductivity masses, averaged over each edge's carriers at 300 K", "program": "The DFT code and BoltzTraP2 26.3.1", "known_error": "We have no test on magnets, whose masses depend strongly on the functional and the U."}, "notes": ["A carrier's mass is the harmonic mean over directions.", "The distance to the next band is the least at one k-point, among the states within 0.1 eV of the edge.", "A density-of-states mass is that of one band with both spins which would hold as many carriers.", "The moments are held in their order, which a real crystal may have lost at 300 K. Another order, even of nearly the same energy, can halve or double a heavy mass.", "These masses can depend strongly on the U, and with the same U two codes differed by a quarter in one of our tests. Real carriers in such a crystal may hop as small polarons, which are left out.", "Coordinates of k are in the reciprocal axes of the conventional cell.", "The remaining notes are on the crystal's structure and ground state.", "In our tests on oxides, the gap in r²SCAN with a U missed measured ones by 0.5 eV on average, and was about as often too wide as too narrow.", "r²SCAN+U can choose the wrong magnetic order, or give one to a crystal that really has none."], "caution": "Some of these results are doubtful; see the notes after them.", "structure": {"cell": {"a": 4.524, "b": 5.446, "c": 5.067, "beta": 93.75}, "sites": [["Ni", "2e", 0, 0.1481, 0.25], ["Ta", "2f", 0.5, 0.6829, 0.25], ["O", "4g", 0.231, 0.1034, 0.909], ["O", "4g", 0.2692, 0.3862, 0.4137]], "relaxed_in": "r²SCAN+U (U = 2.4 eV on Ni)", "starting_structure": "a calculated one from the Open Quantum Materials Database"}, "values": {"electron_mass_mₑ": 0.86, "electron_masses_by_direction_mₑ": {"at 12° from [101]": 0.5, "along b": 0.75, "at 5° from [10−1]": 6.7}, "electron_density_of_states_mass_mₑ": 1.3, "effective_density_of_conduction_states_at_300_K_per_cm3": 3.7e+19, "conduction_bottom_at": "Γ", "distance_to_the_next_conduction_band_of_its_spin_eV": 0.36, "distance_to_the_conduction_bottom_of_the_other_spin_eV": 1.9, "hole_mass_mₑ": 2.8, "hole_masses_by_direction_mₑ": {"along b": 2.1, "at 17° from [101]": 3.0, "at 23° from a": 3.8}, "hole_density_of_states_mass_mₑ": 2.6, "effective_density_of_valence_states_at_300_K_per_cm3": 1.1e+20, "valence_top_at": "zone-boundary point k = (0.5, 0, 0)", "distance_to_the_next_valence_band_of_its_spin_eV": 0.21, "distance_to_the_valence_top_of_the_other_spin_eV": 0.24}, "ground_state": {"method": "r²SCAN+U", "program": "dft", "energy_above_hull_meV_per_atom": 100, "magnetic_order": "ferromagnetic"}, "notes_on_the_results": {"notes": ["The gap of these bands, 0.21 eV, is well under HSE06's, 1.57, but HSE06 can overstate the gaps of such compounds, so either may be the nearer.", "The real crystal may be a metal, without these band edges.", "The remaining notes are on the crystal's structure and ground state.", "Another structure of this formula, one built by analogy with a form of FeTaO₄, in space group I4_1md, lies 10 meV per atom below the crystal."]}, "run_times": {"this_property": ["r²SCAN+U single point with band energies, 5 runs (12 atoms, 336 k-points, spin-polarised): from 16 s (bands at 126 k-points) to 28 s (bands at 259 k-points) on 16 vCPUs (AMD EPYC), summing to 1.8 min.", "BoltzTraP2, band interpolation and Boltzmann transport (12 atoms, 7 bands, 643 irreducible k-points): 11 s on 4 vCPUs (Intel Xeon).", "Together these used 29 vCPU-minutes."]}}